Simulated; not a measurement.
{"formula": "NaLi2Fe(CO3)(PO4)", "space_group": "P2_1", "property": "Bader charges", "method": {"name": "r²SCAN+U (U = 2.5 eV on Fe), with Bader's analysis of the density", "program": "our DFT code", "known_error": "In our tests on over 100 crystals, our DFT code's and VASP's mean charges of an element differed by 0.01 e in the median, and by about 0.3 e at most, in perchlorates, where our DFT code's match a calculation with all the electrons."}, "notes": ["Sites are numbered by element in the order of the structure's list, and are given only where an element's atoms differ by 0.05 e or more.", "A Bader charge is not an oxidation state: in a salt it's usually smaller, and in an alloy it also counts how the atoms share the space.", "Our own script averages the atoms' charges, and gives any maximum of the density on a bond between two like atoms of a non-metal or metalloid to those atoms.", "The remaining notes are on the crystal's structure and ground state.", "In our tests on oxides, the gap in r²SCAN with a U missed measured ones by 0.5 eV on average, and was about as often too wide as too narrow.", "r²SCAN+U can choose the wrong magnetic order, or give one to a crystal that really has none."], "structure": {"cell": {"a": 5.044, "b": 6.482, "c": 8.533, "beta": 96.24}, "sites": [["Na", "2a", 0.2281, 0, 0.2681], ["Li", "2a", 0.2249, 0.4731, 0.2749], ["Li", "2a", 0.2999, 0.7459, 0.8984], ["Fe", "2a", 0.2868, 0.2275, 0.6658], ["C", "2a", 0.1691, 0.2367, 0.9575], ["P", "2a", 0.2302, 0.7353, 0.5927], ["O", "2a", -0.003, 0.2122, 0.8344], ["O", "2a", 0.0756, 0.2651, 0.4358], ["O", "2a", 0.0891, 0.26, 0.0938], ["O", "2a", 0.295, 0.5446, 0.6996], ["O", "2a", 0.3454, 0.7192, 0.4354], ["O", "2a", 0.3554, 0.9157, 0.6953], ["O", "2a", 0.4172, 0.2378, 0.9364]], "relaxed_in": "r²SCAN+U (U = 2.5 eV on Fe)", "starting_structure": "a calculated one from the Materials Project"}, "values": {"mean_charges_e": {"Na": 0.89, "Li": 0.91, "Fe": 1.51, "C": 2.35, "P": 3.86, "O": -1.49}, "charges_of_unlike_sites_e": {"O1": -1.35, "O2": -1.59, "O3": -1.38, "O4": -1.59, "O5": -1.59, "O6": -1.59, "O7": -1.35}, "mean_basin_volumes_Å3": {"Na": 8.2, "Li": 3.4, "Fe": 10.1, "C": 3.4, "P": 2.8, "O": 15.4}}, "ground_state": {"method": "r²SCAN+U", "program": "our DFT code", "energy_above_hull_meV_per_atom": 33, "magnetic_order": "antiferromagnetic"}, "run_times": {"this_property": ["Our DFT code, r²SCAN+U single point with Bader charges (52 atoms, 72 k-points, spin-polarised): 3.1 min on 16 vCPUs (Intel Xeon)."]}}